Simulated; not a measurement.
{"formula": "CuAl0.1Sc0.9O2", "space_group": "R-3m", "property": "random alloy", "of": {"alloy": "CuAl1-xScxO2", "x": 0.9}, "method": {"name": "r²SCAN on a special quasirandom cell of 120 atoms, at 0 K and without the entropy of mixing; the gap is HSE06's without spin–orbit coupling, self-consistent on one k-point, plus what a dense mesh adds in the end members, and with degenerate band edges averaged", "program": "The DFT code, and icet 4.0 for the arrangement", "known_error": "In our tests on 80 compounds of Cu or Ag, HSE06 missed the measured gap by 0.35 eV on average, and was usually too narrow."}, "notes": ["A point with no name holds a band edge of an end member, and in the alloy may lie on a valley's slope.", "In our tests two codes' mixing energies differed by up to 1.3 meV per atom, which here would be 0.06 eV in the interaction parameter.", "The cell holds only 3 Al atoms, so it is a rough stand-in for a random alloy, above all for the bowing.", "The distances are means over each shared site's 6 nearest atoms.", "Our list of phases has no other structure of this formula, so none was compared.", "r²SCAN binds monovalent Cu in oxides too weakly against divalent Cu and the metal, by about 0.1 eV for each Cu atom in our test against measurement. So it makes Cu₂O unstable against CuO and Cu, though the real one is stable.", "Coordinates of k are in the reciprocal axes of the conventional cell."], "values": {"band_gap_eV": 3.57, "band_gap_with_spin_orbit_eV": 3.56, "gap_type": "indirect", "valence_top_at": "near k = (0.32, 0.33, 0.34)", "conduction_bottom_at": "zone-boundary point k = (0.5, 0, 0.5)", "least_direct_gap_eV": 3.65, "gaps_to_the_conduction_edge_at_other_points_eV": {"near k = (0.46, 0, 1.02)": 3.64, "near k = (0.42, 0.13, 0.89)": 3.9, "Γ": 3.95}, "bowing_at_this_x_eV": 0.75, "end_members_gaps_in_this_structure_eV": {"CuAlO2": 3.5, "CuScO2": 3.6}, "mixing_energy_meV_per_atom": 13.8, "interaction_parameter_eV_per_shared_site": 0.614, "formation_energy_eV_per_atom": -2.547, "density_g_per_cm3": 4.64, "volume_Å3_per_atom": 12.41, "volume_above_vegards_law_percent": 0.0, "mean_nearest_neighbour_distances_Å": {"Al–O": 1.95, "Sc–O": 2.11}}, "structure": {"cell": {"a": 3.18, "c": 17.009}, "sites": [["Cu", "3a", 0, 0, 0], [{"Al": 0.1, "Sc": 0.9}, "3b", 0, 0, 0.5], ["O", "6c", 0, 0, 0.1072]], "relaxed_in": "r²SCAN", "starting_structure": "one between the relaxed CuAlO2 and CuScO2, both begun in the structure of CuAlO2, which is a calculated one from the Materials Project"}, "ground_state": {"method": "r²SCAN", "program": "dft", "energy_above_hull_meV_per_atom": 25}, "notes_on_the_results": {"notes": ["The bowing is of the gap from near k = (0.32, 0.33, 0.34) to zone-boundary point k = (0.5, 0, 0.5), which is 3.94 eV in CuAlO2 and 3.60 in CuScO2.", "Among measured and predicted phases the hull is of Sc2O3 (Ia-3), CuO (C2/c), Cu and CuAlO2 (P6_3/mmc), and lies 11 meV per atom below the end members in this structure, from which the mixing energy is taken.", "The structure is the supercell's average, in CuAlO2's symmetry, and the atoms lie up to 0.23 Å from its sites. A learned potential took the relaxation's first steps, and DFT finished it.", "The formation energy is relative to fcc Cu, fcc Al, hcp Sc (ferromagnetic in r²SCAN, unlike the real metal; the moments lower it by about 40 meV per atom) and O₂ molecules."]}, "run_times": {"this_property": ["r²SCAN single point, 7 runs (4 atoms): from 5 s (1,323 k-points) to 7 s (864 k-points) on 4 vCPUs, summing to 43 s.", "r²SCAN relaxation, 4 runs (4 atoms): from 5 s (256 k-points, 6 steps) to 6 s (100 k-points, 6 steps) on 4 vCPUs, summing to 22 s.", "r²SCAN relaxation (120 atoms, 2×2×2 k-mesh, 4 steps): 1.8 min on 16 vCPUs (Intel Xeon).", "r²SCAN single point with band energies, 7 runs (4 atoms): from 4 s (196 k-points, bands at 12 k-points) to 5 s (30 k-points, bands at 8 k-points) on 4 vCPUs, summing to 33 s.", "r²SCAN single point with band energies (120 atoms, 1 k-point, bands at 28 k-points): 3.1 min on 16 vCPUs (AMD EPYC).", "The learned potential PET-MAD, first guess at the structure, which DFT may not use (4 atoms): 17 s on 4 vCPUs (Intel Xeon).", "The learned potential PET-MAD, relaxations of the shaken end members, with the choice of their supercell (120 atoms): 64 s on 4 vCPUs (AMD EPYC).", "HSE06 single point with band energies, 4 runs (4 atoms, bands at 8 k-points): from 7 s (30 k-points) to 11 s (256 k-points) on 16 vCPUs (AMD EPYC), summing to 35 s.", "icet and the learned potential PET-MAD, search for a special quasirandom structure, and its relaxation to start DFT from (120 atoms): 73 s on 4 vCPUs (AMD EPYC).", "r²SCAN+SOC single point with band energies, 2 runs (4 atoms, 30 k-points, bands at 8 k-points): 6 to 7 s each on 4 vCPUs (AMD EPYC).", "HSE06 single point with unfolded bands (120 atoms, 1 k-point, bands at 7 k-points): 2.1 h on 16 vCPUs (AMD EPYC).", "Together these used 35 vCPU-hours.", "Its runs, timed or not, include those on its pure end members."]}}